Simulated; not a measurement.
{"formula": "AgPtO3", "space_group": "R-3", "property": "band gap", "method": {"name": "HSE06, without phonons or spin–orbit coupling", "program": "dft", "known_error": "In our tests HSE06 closed several narrow gaps, of up to 0.3 eV, and an optical one of 0.75 eV. A zero can also be false where the real crystal has a lower symmetry."}, "notes": ["The calculation keeps the crystal's symmetry, so it could miss a gap that needs orbitals or charges to order, or atoms to pair."], "caution": "The crystal's structure or ground state is in some doubt; see the notes after the results.", "structure": {"cell": {"a": 5.294, "c": 15.619}, "sites": [["Ag", "6c", 0, 0, 0.1365], ["Pt", "6c", 0, 0, 0.3364], ["O", "18f", 0.0091, 0.3793, 0.9296]], "relaxed_in": "r²SCAN", "starting_structure": "a calculated one, made by putting other elements into a structure from the Materials Project or the Crystallography Open Database and relaxing it with the learned potential PET-OMat"}, "values": {"band_gap_eV": 0.0, "band_gap_with_spin_orbit_eV": null}, "ground_state": {"method": "r²SCAN", "program": "dft", "energy_above_hull_meV_per_atom": 64, "band_gap_eV": 0.0, "band_gap_with_spin_orbit_eV": 0.0, "magnetic_order": "none"}, "notes_on_the_results": {"notes": ["HSE06 with spin–orbit coupling wasn't run, since so plain a metal would have no gap with it either.", "The remaining notes are on the crystal's structure and ground state.", "The crystal lies 64 meV per atom above another structure of this formula, one from our own calculations in space group Cmmm."]}, "run_times": {"this_property": ["HSE06 single point with band energies (10 atoms, 5×5×5 k-mesh, bands at 10 k-points): 68 s on 16 vCPUs (Intel Xeon).", "HSE06 single point (10 atoms, 5×5×5 k-mesh): 8 s on 16 vCPUs (Intel Xeon 6975P-C).", "Together these used 20 vCPU-minutes."]}}